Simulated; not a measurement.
{"formula": "BiCrSnO6", "space_group": "P4_2nm", "property": "orbital make-up of the electronic states", "method": {"name": "r²SCAN+U (U = 1 eV on Cr), with Löwdin's projections of the states", "program": "our DFT code", "known_error": "In our tests on eleven compounds of Cr to Ni, VASP's U, which acts on other orbitals than our DFT code's, gave the d states 1 to 9 points more of the valence edge, in one made the lowest empty state another band's, and moved the d states' centre up by up to 0.4 eV and the anion's p down by up to 0.6 in the five where those were compared, while another choice of orbitals often changes a share by 10 to 60% of itself."}, "notes": ["Our DFT code projects the states on free atoms' orbitals, made orthogonal by Löwdin's method, and our own script averages over energy, so counts and shares are approximate.", "A shell's centre is the mean energy of the middle 80% of its filled states, over all its element's atoms, and its marks are the means around their 10% and 90% points. Its count includes its share of the bonds, so a formally empty shell has one too.", "What a shell has below the lowest energy that is counted, as in the 2s bands of N, O and F, is left out, so its count can be short.", "Energies are from the valence-band top, and states are counted down to −12 eV, or −17 for Bi 6s and Sn 5s. A shell may have gaps between its marks, so its centre is a mean and needn't be a level. Weight in a distant band can pull a mark far out, and the centre too.", "The U lowers the filled states of the shell that it acts on and raises the empty ones, so these figures depend on its size.", "The shares of the highest filled and the lowest empty state are means over any states that are degenerate with them. Those within 0.3 eV can differ, since a flatter band nearby can outweigh that state.", "The rest of the states lies in shells that aren't named, such as most elements' outer s, or in no orbital, as between the atoms. Most metals' empty p shells aren't projected on, so their neighbours' counts and shares take in part of that weight.", "These states are calculated without spin–orbit coupling, which would split Bi 6p and Sn 5p.", "The remaining notes are on the crystal's structure and ground state.", "In our tests on oxides, the gap in r²SCAN with a U missed measured ones by 0.5 eV on average, and was about as often too wide as too narrow.", "r²SCAN+U can choose the wrong magnetic order, or give one to a crystal that really has none."], "caution": "The crystal's structure or ground state is in some doubt; see the notes after the results.", "values": {"filled_shells": {"Bi 6s": {"electrons_per_atom": 1.0, "centre_eV": -9.71, "lower_mark_eV": -10.1, "upper_mark_eV": -6.5}, "Bi 6p": {"electrons_per_atom": 1.1, "centre_eV": -4.89, "lower_mark_eV": -6.3, "upper_mark_eV": -2.7}, "Cr 3d": {"electrons_per_atom": 4.0, "centre_eV": -2.1, "lower_mark_eV": -5.0, "upper_mark_eV": -0.1}, "Sn 5s": {"electrons_per_atom": 0.6, "centre_eV": -7.03, "lower_mark_eV": -8.5, "upper_mark_eV": -4.6}, "Sn 5p": {"electrons_per_atom": 0.9, "centre_eV": -4.59, "lower_mark_eV": -6.0, "upper_mark_eV": -2.5}, "O 2p": {"electrons_per_atom": 5.0, "centre_eV": -3.1, "lower_mark_eV": -6.0, "upper_mark_eV": -1.3}}, "shares_within_0.3_eV_of_the_valence_band_top_percent": {"Cr 3d": 53, "O 2p": 42, "Sn 5p": 1, "Bi 6p": 1, "the rest": 3}, "shares_within_0.3_eV_of_the_conduction_band_bottom_percent": {"O 2p": 43, "Bi 6s": 25, "Sn 5s": 8, "Cr 3d": 1, "the rest": 23}, "shares_of_the_highest_filled_state_percent": {"Cr 3d": 52, "O 2p": 45, "the rest": 3}, "shares_of_the_lowest_empty_state_percent": {"O 2p": 38, "Bi 6s": 25, "Sn 5s": 9, "Cr 3d": 1, "the rest": 28}}, "structure": {"cell": {"a": 4.735, "c": 9.557}, "sites": [["Bi", "2a", 0, 0, 0], ["Cr", "2a", 0, 0, 0.3334], ["Sn", "2a", 0, 0, 0.6674], ["O", "4c", 0.1861, 0.1861, 0.4964], ["O", "4c", 0.1921, 0.1921, 0.1744], ["O", "4c", 0.2016, 0.2016, 0.8306]], "relaxed_in": "r²SCAN+U (U = 1 eV on Cr)", "starting_structure": "a calculated one from the Alexandria database"}, "ground_state": {"method": "r²SCAN+U", "program": "our DFT code", "energy_above_hull_meV_per_atom": 82, "magnetic_order": "antiferromagnetic"}, "notes_on_the_results": {"notes": ["The remaining notes are on the crystal's structure and ground state.", "The ground state's band edges weren't searched for again with spin–orbit coupling, so its gap with that may be too wide."]}, "run_times": {"this_property": ["Our DFT code, r²SCAN+U single point with density of states (36 atoms, 5×5×5 k-mesh, 9×9×9 k-mesh for the density of states, spin-polarised): 2.2 min on 16 vCPUs (AMD EPYC)."]}}